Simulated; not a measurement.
{"formula": "CaBi4O9", "space_group": "P2/c", "property": "band gap", "method": {"name": "HSE06, without phonons or spin–orbit coupling, but for the values that name the coupling", "program": "dft", "known_error": "In our tests on 150 semiconductors to which it gave 1 to 4 eV, HSE06 missed the measured gap by 0.3 eV on average, and was up to about 1 eV too narrow in ionic ones."}, "notes": ["The change that spin–orbit coupling makes to the gap is from HSE06 made self-consistent with it.", "In our tests on 16 gaps under 4 eV, HSE06 with the coupling was 0.2 eV narrower than measured on average, and it can be 1 eV narrower in an ionic crystal.", "Coordinates of k are in the reciprocal axes of the conventional cell."], "structure": {"cell": {"a": 8.248, "b": 5.712, "c": 11.406, "beta": 129.98}, "sites": [["Ca", "2e", 0, 0.2399, 0.25], ["Bi", "4g", 0.202, 0.2992, 0.0497], ["Bi", "4g", 0.3882, 0.2491, 0.8541], ["O", "2f", 0.5, 0.4274, 0.25], ["O", "4g", 0.1062, 0.4219, 0.6372], ["O", "4g", 0.1792, 0.0747, 0.1744], ["O", "4g", 0.2694, 0.047, 0.9523], ["O", "4g", 0.2896, 0.4846, 0.4449]], "relaxed_in": "r²SCAN", "starting_structure": "a calculated one from the Materials Project"}, "values": {"band_gap_eV": 2.19, "gap_type": "indirect", "valence_top_at": "zone-boundary point k = (0, 0.5, 0)", "conduction_bottom_at": "zone-boundary point k = (0.5, 0, 0)", "least_direct_gap_eV": 2.37, "least_direct_gap_at": "zone-boundary point k = (0, 0.5, 0)", "band_gap_with_spin_orbit_eV": 2.13, "least_direct_gap_with_spin_orbit_eV": 2.34}, "ground_state": {"method": "r²SCAN", "program": "dft", "energy_above_hull_meV_per_atom": 26, "band_gap_eV": 1.44, "band_gap_with_spin_orbit_eV": 1.39, "magnetic_order": "none"}, "run_times": {"this_property": ["HSE06 single point with band energies (28 atoms, 48 k-points, bands at 2 k-points): 43 s on 32 vCPUs (AMD EPYC).", "HSE06 single point with band energies (28 atoms, 12 k-points, bands at 2 k-points): 23 s on 16 vCPUs (AMD EPYC).", "HSE06+SOC single point with band energies (28 atoms, 12 k-points, bands at 2 k-points): 2.3 min on 32 vCPUs (AMD EPYC).", "Together these used 1.7 vCPU-hours."]}}